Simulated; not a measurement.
{"fragment": "H", "formula": "H", "covered_by": "PF3*, 7 in the cell, or 4.4 a nm²", "face": "MnP-type RhSi(011)", "about": "Part of a network of reactions for the thermal atomic layer deposition of RhSi on itself. The slab was cut from the crystal at rev-vdW-DF2's lattice (a = 5.570, b = 3.107, c = 6.393 Å), and is 7.0 Å thick, with its lowest 50% of atoms held and Si outermost. In rev-vdW-DF2 it had the lowest surface energy of 38 endings of 9 low-index faces that aren't polar, each in its smallest cell, at chemical potentials midway between those of the film's equilibria with its two neighbouring solids. In rev-vdW-DF2's tests of this slab with Cl, CO and an adatom, a finer k-mesh than the energies' moved an energy of adsorption by up to 0.02 eV (1.2%), and more held layers by 0.05 eV (3.8%), where the percentages are of those energies' mean size. The film is taken to be this form of the crystal, though it may grow in another, or be amorphous.", "method": "Plane-wave PAW DFT in our DFT code. rev-vdW-DF2 made the structures and vibrations, from starts that learned potentials proposed, and r²SCAN+rVV10, optB88-vdW and RPBE are single points on those structures. optB88-vdW is close kin to rev-vdW-DF2, so their agreement shows little. RPBE has no dispersion, so it binds large fragments too weakly, to the slab and to each other. A star marks what is adsorbed. Energies are electronic, with no zero-point energy unless they say so. PET-MAD ran with D3 dispersion. The slab is Rh48Si48, with its lowest 48 atoms held, in a cell of 1.58 nm² by 22.5 Å, with a dipole correction. Its k-mesh is 2×2 shifted for structures and 2×2 shifted for energies, which are extrapolated from a Gaussian smearing of 0.2 eV. Each energy had a search for lower electronic states. rev-vdW-DF2's also tested for a magnet, and the other methods have spin only where it found one. In a bond or a structure the slab's atoms are marked (s) and the layer's (l), and z is from the slab's highest atom under the layer alone. Atoms count as bonded within 1.22 times the sum of their covalent radii plus 0.1 Å, and hollows of different stacking aren't told apart. Wavenumbers are with the slab held still, so by the reduced mass the stretch of a bond to one of its atoms is too low, by up to about half where that atom is much the lighter. The layer is held still too, so the stretch of a heavy atom's bond to one of its light atoms can be several times too low. The layer's copies are spectators, and whatever the equation names is added to them. Every structure has that same count, which stay whole on the slab but are arranged anew, and its energy is taken against the layer alone, as its own search arranged it, which needn't be the lowest way. What is added can squeeze the spectators into the rest of a small cell, which can cost more than on a wide face at this coverage. Only a metal atom that is added, bare or in a complex, may bond to spectators, and not if one of its ligands is their like. Any other bond to one counts as another species, and so as another step. Whether such a layer would form, or last at a process's temperature, isn't tested here.", "the_layer_alone_in_rev-vdW-DF2": {"copies_by_their_bonds": {"P to 1 Rh": 7}}, "known_errors": ["Against 9 binding energies of H, O and small molecules on Ru, Rh and Ir, derived from measurements, the mean absolute error was 0.33 eV (29% of the mean size) in rev-vdW-DF2, 0.49 (43%) in r²SCAN+rVV10, 0.33 (29%) in optB88-vdW and 0.29 (25%) in RPBE. In rev-vdW-DF2, all of them were too strong. RPBE's error is mostly that of NH₃ and two alkanes, which it binds too weakly or not at all. In rev-vdW-DF2, 7 differences between them of over 0.2 eV (0.61 on average) were 25% off, and 100% had the right sign. So rev-vdW-DF2 missed our pass mark (0.2 eV and 25%, with differences under 50% off and 85% right in sign). Trends between faces are barely tested. No measured case had a halogen, a precursor or a large ligand, or was on Mo or a compound.", "That check is of clean faces. Among spectators only two values were checked, water's binding among O on Ru and CO's barrier to burning among O on Rh (with 0.44 of a layer, against the measured 0.5), and the mean absolute error was 0.18 eV (20% of the mean size) in rev-vdW-DF2, 0.33 (37%) in r²SCAN+rVV10, 0.18 (21%) in optB88-vdW and 0.27 (30%) in RPBE. These are too few for a pass.", "A lower arrangement may exist. A fragment that is no step's reactant has seldom had such a start.", "Of 161 random states and tops on covered faces, a search twice as long from another seed found one lower by over 0.1 eV for 29 (18%), by 1.12 eV at most, and only a higher one for 25. It found one for 1 of the 2 that had none.", "In 14 random cases with no spin in the narrower cells, VASP's r²SCAN+rVV10 gave the saddles' heights over their two ends within 0.008 eV of this program's on average (1.0% of their mean size), and 0.04 eV at worst."], "search": "The learned potential PET-MAD relaxed 64 starts, and then 32 changes to the lowest. Some were set aside, as a spectator broke up (9 starts). Another learned potential relaxed the lowest again. DFT relaxed 5 of the proposed structures.", "reaction": "0.5 H2(g) → H*", "its_energy_eV": {"covered": {"rev-vdW-DF2": -0.28, "r²SCAN+rVV10": -0.42, "optB88-vdW": -0.29, "RPBE": -0.05, "range": "0.37 eV, 142% of their mean size (0.14 eV without RPBE)", "signs": "agree"}, "clean": {"rev-vdW-DF2": -0.29, "r²SCAN+rVV10": -0.37, "optB88-vdW": -0.31, "RPBE": -0.22}}, "rise_from_the_clean_face_eV": {"rev-vdW-DF2": 0.01, "r²SCAN+rVV10": -0.05, "optB88-vdW": 0.02, "RPBE": 0.17, "range": "0.22 eV, of values near zero (0.07 eV without RPBE)", "signs": "differ, but only by RPBE's"}, "in_rev-vdW-DF2": {"bonded": "H to 1 Si", "bonded_on_the_clean_face": "H to 1 Si", "bonds_to_the_slab_Å": {"H1–Si(s)": [1.5]}, "bader_charge_e": -0.62, "work_function_eV": {"the_layer_alone": 5.37, "with_it": 5.39}, "wavenumbers_cm-1": "622 684 2079", "to_the_nearest_spectators_Å": ["H1–P(l) 2.94", "H1–P(l) 3.03", "H1–F(l) 4.40"], "structure_Å": "H1 0.00 0.00 1.70; Si(s) -0.24 0.27 0.24; P(l) -1.55 2.49 1.89; P(l) 2.95 -0.65 1.92; F(l) -4.26 -0.48 2.68"}, "run_times": ["a search for a fragment's layers with the learned potential PET-MAD (144 atoms): 4,945 s on 16 vCPUs (AMD EPYC).", "anneals by molecular dynamics, and relaxations with a learned potential, and not DFT (124 atoms): 67 s on one shared H100.", "relaxations with a learned potential, and not DFT, 2 runs (124 to 125 atoms): 1 s each on one shared H100.", "rev-vdW-DF2 relaxation of a slab in our DFT code, 10 runs (124 to 125 atoms): 80 to 613 s each on 16 vCPUs (AMD EPYC, Intel Xeon).", "rev-vdW-DF2 single point on a slab in our DFT code, with a search for lower electronic states, 5 runs (124 to 125 atoms): 65 to 491 s each on 16 vCPUs (AMD EPYC, Intel Xeon).", "a search for a fragment's poses with the learned potential PET-MAD (97 atoms): 116 s on 16 vCPUs (AMD EPYC).", "a search for a fragment's poses among spectators with the learned potential PET-MAD (125 atoms): 486 s on 16 vCPUs (AMD EPYC).", "r²SCAN+rVV10 single point on a slab in our DFT code, with a search for lower electronic states, 2 runs (124 to 125 atoms): 131 to 448 s each on 16 vCPUs (AMD EPYC, Intel Xeon).", "optB88-vdW single point on a slab in our DFT code, with a search for lower electronic states, 2 runs (124 to 125 atoms): 32 to 88 s each on 16 vCPUs (AMD EPYC, Intel Xeon).", "RPBE single point on a slab in our DFT code, with a search for lower electronic states, 2 runs (124 to 125 atoms): 29 to 31 s each on 16 vCPUs (AMD EPYC).", "rev-vdW-DF2 force constants of an adsorbate by finite differences in our DFT code (125 atoms): 321 s on 16 vCPUs (Intel Xeon)."]}